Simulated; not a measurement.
{"series": "Ni(iPr-dad)2* → Ni(CH3CH(CH3)NCHCHNC(CH3)CH3)(iPr-dad)* + H* (iPr-dad is 1,4-diisopropyl-1,4-diazabutadiene, C8H16N2) on NiAl(110)", "what_changes": "the layer that covers the face", "about": "These values are gathered from the members' own records, and the series may have further members that aren't given here. A pair of members is compared in the methods that have both. The methods disagree on it if two put it in opposite orders, each by more than any stated margin, and it's otherwise too close to tell if one is within that margin. Signs are counted likewise. A percentage is null where the mean size is within the margin. Agreement between methods doesn't show that they're right.", "quantities": [{"quantity": "the top above the free molecule, in eV", "methods_and_checks": ["Plane-wave PAW DFT. rev-vdW-DF2 made the structures and vibrations, from starts that learned potentials proposed, and r²SCAN+rVV10, optB88-vdW and RPBE are single points on those structures. optB88-vdW is close kin to rev-vdW-DF2, so their agreement shows little. RPBE has no dispersion, so it binds large fragments too weakly, to the slab and to each other. A star marks what is adsorbed. Energies are electronic, with no zero-point energy unless they say so. PET-MAD ran with D3 dispersion. A covered cell keeps its whole layer, and no barrier to getting through that is counted. Against 15 barriers of small molecules on Ru, Rh, Ir and NiAl, derived from measurements (three are those of functionals that match molecular beams, one of them RPBE), the mean absolute error was 0.41 eV (46% of the mean size) in rev-vdW-DF2, 0.50 (55%) in r²SCAN+rVV10, 0.35 (39%) in optB88-vdW and 0.16 (18%) in RPBE. On average rev-vdW-DF2 put the 7 from the gas 0.56 eV (77%) too low, the 5 splittings on the surface 0.29 eV (31%) too low and the 3 recombinations 0.28 eV (22%) too high. In rev-vdW-DF2, 29 differences between them of over 0.2 eV (0.87 on average) were 58% off, and 86% had the right sign. So rev-vdW-DF2 missed our pass mark (0.2 eV and 25%, with differences under 50% off and 85% right in sign). RPBE met it. Trends between faces are barely tested. No measured case had a halogen, a precursor or a large ligand, or was on Mo or a silicide. That check is of clean faces. Among spectators only two values were checked, water's binding among O on Ru and CO's barrier to burning among O on Rh (with 0.44 of a layer, against the measured 0.5), and the mean absolute error was 0.18 eV (20% of the mean size) in rev-vdW-DF2, 0.33 (37%) in r²SCAN+rVV10, 0.18 (21%) in optB88-vdW and 0.27 (30%) in RPBE. These are too few for a pass."], "members": [{"member": "none", "rev-vdW-DF2": -0.88, "r²SCAN+rVV10": -1.08, "optB88-vdW": -0.97, "RPBE": 1.69}, {"member": "iPr-dad*, 1 in the cell, or 0.6 a nm² (iPr-dad is 1,4-diisopropyl-1,4-diazabutadiene, C8H16N2)", "note": "Its own record lists doubts.", "rev-vdW-DF2": -0.4, "r²SCAN+rVV10": -0.73, "optB88-vdW": -0.71, "RPBE": 2.11}, {"member": "CH3CH(CH2)CH3*, 3 in the cell, or 1.8 a nm² (CH3CH(CH2)CH3 is isobutyl, C4H9)", "note": "Its own record lists doubts.", "rev-vdW-DF2": -0.35, "r²SCAN+rVV10": -0.42, "optB88-vdW": -0.82, "RPBE": 2.11}, {"member": "C2H5*, 8 in the cell, or 4.9 a nm²", "note": "Its own record lists doubts.", "rev-vdW-DF2": 0.77, "r²SCAN+rVV10": 0.54, "optB88-vdW": 0.41, "RPBE": 3.37}, {"member": "CH3*, 12 in the cell, or 7.3 a nm²", "note": "Its own record lists doubts.", "rev-vdW-DF2": 0.5, "r²SCAN+rVV10": 0.22, "optB88-vdW": 0.24, "RPBE": 3.03}, {"member": "H*, 14 in the cell, or 8.5 a nm²", "note": "Its own record lists doubts.", "rev-vdW-DF2": -0.16, "r²SCAN+rVV10": -0.48, "optB88-vdW": -0.44, "RPBE": 2.06}, {"member": "Al*, 20 in the cell, or 12.2 a nm²", "note": "Its own record lists doubts.", "rev-vdW-DF2": -0.51, "r²SCAN+rVV10": -0.89, "optB88-vdW": -0.74, "RPBE": 1.29}, {"member": "Ni*, 36 in the cell, or 21.9 a nm²", "note": "Its own record lists doubts.", "rev-vdW-DF2": -3.07, "r²SCAN+rVV10": -3.35, "optB88-vdW": -3.17, "RPBE": 0.35}], "agreement": {"margin": 0.05, "all methods but RPBE": {"on_each_member's_sign": {"agree": 8, "disagree": 0}, "on_each_pair's_order": {"agree": 24, "disagree": 3, "too_close_to_tell": 1}}, "all methods": {"on_each_member's_sign": {"agree": 2, "disagree": 6}, "on_each_pair's_order": {"agree": 22, "disagree": 4, "too_close_to_tell": 2}}, "r²SCAN+rVV10 against rev-vdW-DF2": {"on_each_member's_sign": {"agree": 8, "disagree": 0}, "on_each_pair's_order": {"agree": 26, "disagree": 1, "too_close_to_tell": 1}, "mean_difference": -0.261, "mean_absolute_difference_as_percent_of_the_mean_size": 31.5, "mean_absolute_difference_in_changes_between_members_as_percent_of_their_mean_size": 8.9}, "optB88-vdW against rev-vdW-DF2": {"on_each_member's_sign": {"agree": 8, "disagree": 0}, "on_each_pair's_order": {"agree": 25, "disagree": 1, "too_close_to_tell": 2}, "mean_difference": -0.263, "mean_absolute_difference_as_percent_of_the_mean_size": 31.6, "mean_absolute_difference_in_changes_between_members_as_percent_of_their_mean_size": 12.1}, "RPBE against rev-vdW-DF2": {"on_each_member's_sign": {"agree": 2, "disagree": 6}, "on_each_pair's_order": {"agree": 24, "disagree": 1, "too_close_to_tell": 3}, "mean_difference": 2.51, "mean_absolute_difference_as_percent_of_the_mean_size": 302.9, "mean_absolute_difference_in_changes_between_members_as_percent_of_their_mean_size": 39.0}}}]}